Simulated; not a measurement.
{"formula": "ScMg4Zn5", "space_group": "P4/mmm", "property": "orbital make-up of the electronic states", "method": {"name": "r²SCAN, with Löwdin's projections of the states", "program": "our DFT code", "known_error": "In our tests on 61 crystals, our DFT code and VASP agreed within 0.05 eV on a centre and 1 point on a share nine times in ten, but another choice of orbitals often changes a share by 10 to 60% of itself, and typically moves a centre by 0.1 eV, or by 0.3 for an early metal's d and 0.7 for a metal's p."}, "notes": ["Our DFT code projects the states on free atoms' orbitals, made orthogonal by Löwdin's method, and our own script averages over energy, so counts and shares are approximate.", "A shell's centre is the mean energy of the middle 80% of its filled states, over all its element's atoms, and its marks are the means around their 10% and 90% points. Its count includes its share of the bonds, so a formally empty shell has one too.", "In our tests against measurement (in arXiv:1505.05245 and arXiv:2007.11150), r²SCAN put the d states of Zn and Cd 1.6 to 3.2 eV too high.", "Energies are from the Fermi level, and states are counted down to −17 eV. A shell may have gaps between its marks, so its centre is a mean and needn't be a level. Weight in a distant band can pull a mark far out, and the centre too.", "Densities of states are of both spins, and are converged to about 5%, except beside narrow peaks and in dips. Those at the Fermi level are averaged over about 0.1 eV, so beside a steep edge they take in its tail.", "The d shell of Sc is wide enough to take in part of the neighbours' states, so its weight in the filled states and at the Fermi level can be too high."], "caution": "Some of these results are doubtful; see the notes after them.", "structure": {"cell": {"a": 3.235, "c": 16.75}, "sites": [["Sc", "1a", 0, 0, 0], ["Mg", "2g", 0, 0, 0.2024], ["Mg", "2g", 0, 0, 0.4009], ["Zn", "1d", 0.5, 0.5, 0.5], ["Zn", "2h", 0.5, 0.5, 0.1044], ["Zn", "2h", 0.5, 0.5, 0.3016]], "relaxed_in": "r²SCAN", "starting_structure": "a calculated one from the Alexandria database"}, "values": {"filled_shells": {"Sc 3d": {"electrons_per_atom": 2.3, "centre_eV": -1.54, "lower_mark_eV": -4.6, "upper_mark_eV": -0.2}, "Zn 3d": {"electrons_per_atom": 10.0, "centre_eV": -7.61, "lower_mark_eV": -7.8, "upper_mark_eV": -7.4}}, "states_at_the_fermi_level_per_eV_per_atom": 0.36, "mean_states_per_eV_per_atom_in_ranges_from_the_fermi_level": {"−1.5 to 0 eV": 0.36, "−0.3 to 0 eV": 0.4, "0 to 0.3 eV": 0.33, "0 to 1.5 eV": 0.37}, "shares_at_the_fermi_level_percent": {"Sc 3d": 30, "Zn 3d": 1, "the rest": 69}, "states_at_the_fermi_level_per_eV_per_atom_of_its_element": {"Sc 3d": 1.08, "Zn 3d": 0.006}}, "ground_state": {"method": "r²SCAN", "program": "our DFT code", "energy_above_hull_meV_per_atom": 61, "magnetic_order": "ferromagnetic", "kind_of_order_is_decided_in_this_method": false}, "notes_on_the_results": {"notes": ["Within 1.5 eV of the Fermi level the density of states, per eV and atom and averaged over about 0.1 eV, is highest (0.42) at +0.85 eV. Within 1.5 eV of the Fermi level it is lowest (0.32) at −0.80 eV.", "The rest of the states lies in shells that aren't named, such as most elements' outer s, or in no orbital, as between the atoms. At the Fermi level it is so large that the named shells are a poor description. Most metals' empty p shells aren't projected on, so their neighbours' counts and shares take in part of that weight.", "The remaining notes are on the crystal's structure and ground state.", "The magnetic order is undecided, since the lowest states are too close to rank with confidence. DFT often gives a metal weak moments that the real one lacks, so this one's may not be real."]}, "run_times": {"this_property": ["Our DFT code, r²SCAN single point with density of states, 2 runs (10 atoms, 1,600-point k-mesh for the density of states, spin-polarised): 42 s (363 k-points) and 54 s (1,156 k-points) on 16 vCPUs (AMD EPYC)."]}}